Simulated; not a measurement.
{"formula": "BaAu2Te2S6", "space_group": "P-1", "property": "spin–orbit splittings at the band edges", "method": {"name": "r²SCAN with spin–orbit coupling", "program": "dft", "known_error": "In our tests on 11 semiconductors with no atom heavier than tellurium, r²SCAN's split-off energies were typically 5% under the measured ones (in Carrier and Wei, arXiv:cond-mat/0403409), while its gaps are usually too narrow, and its spin splittings have had only one test against measurement (Sakano et al., arXiv:1205.3005)."}, "notes": ["The bands, and so the gap, were made self-consistent with spin–orbit coupling, with no atom moved.", "The crystal has an inversion, which with time reversal keeps every level twofold, so no band's spins are split.", "Coordinates of k are in the reciprocal axes of the conventional cell.", "The remaining notes are on the crystal's structure and ground state.", "The gap in r²SCAN+rVV10 is typically 20 to 30% too narrow, by our tests.", "With spin–orbit coupling a gap in r²SCAN+rVV10 is usually too narrow, so it needn't be nearer the real one than the gap without."], "structure": {"cell": {"a": 7.32, "b": 7.456, "c": 8.05, "alpha": 118.72, "beta": 86.32, "gamma": 117.21}, "sites": [["Ba", "1a", 0, 0, 0], ["Au", "2i", 0.2185, 0.8726, 0.5174], ["Te", "2i", 0.3414, 0.668, 0.0339], ["S", "2i", 0.0911, 0.7912, 0.2236], ["S", "2i", 0.3607, 0.9295, 0.793], ["S", "2i", 0.3901, 0.5145, 0.2116]], "relaxed_in": "r²SCAN+rVV10", "starting_structure": "a calculated one from the Alexandria database"}, "values": {"r²SCAN_gap_without_the_coupling_eV": 1.99, "r²SCAN_gap_with_the_coupling_eV": 1.88, "valence_top_at": "near k = (0.05, −0.54, 0.44)", "conduction_bottom_at": "near k = (−0.08, 0.46, 0.04)", "valence_spin_splitting_meV": 0, "valence_spin_splitting_coefficient_α_eV_Å": 0, "conduction_spin_splitting_meV": 0, "conduction_spin_splitting_coefficient_α_eV_Å": 0}, "ground_state": {"method": "r²SCAN+rVV10", "program": "dft", "energy_above_hull_meV_per_atom": 141, "magnetic_order": "none"}, "notes_on_the_results": {"notes": ["Without the coupling, neither edge is a threefold level that lies clear of the other bands, so no split-off energy is given."]}, "run_times": {"this_property": ["r²SCAN single point (11 atoms, 36 k-points): 11 s on 4 vCPUs (AMD EPYC).", "r²SCAN single point (11 atoms, 5×5×5 k-mesh): 15 s on 16 vCPUs (AMD EPYC).", "r²SCAN single point with band energies, 3 runs (11 atoms, 36 k-points): from 10 s (bands at 45 k-points) to 13 s (bands at 89 k-points) on 16 vCPUs (AMD EPYC), summing to 35 s.", "r²SCAN single point with band energies (11 atoms, 36 k-points, bands at 15 k-points): 11 s on 4 vCPUs (AMD EPYC).", "r²SCAN+SOC single point with band energies (11 atoms, 36 k-points, with a search for the band edges over many further k-points): 16 s on 16 vCPUs (AMD EPYC).", "Together these used 19 vCPU-minutes."]}}